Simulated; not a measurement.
{"material": "amorphous La₀.₈Sr₀.₂O₁.₄ on GaN", "family": "amorphous insulators on GaN and silicon carbide", "design": {"channel": "GaN", "host": "La", "guest": "Sr", "share": 0.2, "nitrogen": 0}, "what": "one cell of amorphous La₀.₈Sr₀.₂O₁.₄", "formula": "La32Sr8O56", "method": "Quenched from the melt with the learned potential PET-MAD, which also gave the vibrations, and relaxed with its cell in r²SCAN (our DFT code). The gap with vibrations is from one snapshot, so its difference from the gap at rest is noisy. A gap is at Γ. It passes over one filled level for every 20 anions, and up to as many empty ones that are spread over fewer than ten atoms. The optical permittivity is from r²SCAN in VASP.", "check_against_measurements": {"summary": "Barriers for holes were compared with 18 photoemission values from three groups, mostly of simple oxides on GaN. A change of insulator within one group's values was 0.63 eV off, against 1.03 eV for predicting no change, but among the metal oxides alone it was hardly better than predicting no change. Barriers for electrons failed the same check (1.6 eV off, no better than no change), and oxynitrides, the interface's own dipole and the other properties are unchecked.", "properties": {"barrier for holes": {"bar": "missed, with an error in a change of 0.63 eV, where 0.5 was allowed and predicting no change gives 1.03", "least_change_taken_as_resolved": "0.65 eV"}}, "failed": {"barrier for electrons": "an error in a change of 1.63 eV, against a bar of 0.50 and 1.60 for predicting no change"}}, "known_limit": "Against 12 measured cases on GaN and SiC, ten of this method's conduction edges were within about 0.8 eV, as often high as low. MgO's was about 3 eV too low, and that of an oxide of Al and Ti 1.5 eV too high. So a change in the barrier for electrons between insulators was no better than predicting none.", "caveats": ["By our own rule, a cell is partly crystallised if its cations' strongest Bragg peak is over half a perfect crystal's. Glassy ones have 0.15 to 0.4 of it, and some lie between.", "The hybrid's gaps of these glasses can miss those of real films by about 2 eV either way. Silica's is 9.9 eV against a measured 8.9 (Afanas'ev and Stesmans, 2000), and MgO's barriers on GaN are 2.3 eV for holes and 0.1 for electrons, against a measured 1.2 and 2.8 (Supardan and colleagues, 2019)."], "quench_ps": 13.8, "partly_crystallised": false, "density_g_cm3": 5.495, "optical_permittivity_zz": 3.867, "gap_ev": {"r2scan": 3.313, "hse06": 4.277, "dielectric_dependent_pbe0": 5.084, "dielectric_dependent_pbe0_with_vibrations": 4.926}, "cations": {"La": {"anions_around": 5.938, "median_bond_angstrom": 2.427}, "Sr": {"anions_around": 5.375, "median_bond_angstrom": 2.544}}, "largest_force_left_ev_angstrom": 0.035, "structure_from_learned_potential": {"lattice_angstrom": [[12.193, 0.0, 0.0], [0.0, 12.193, 0.0], [0.0, 0.0, 12.193]], "sites_fractional": [["O", 0.6611, 0.4661, 0.8638], ["O", 0.0931, 0.7382, 0.3954], ["La", 0.1896, 0.3599, 0.6991], ["La", 0.6651, 0.2843, 0.7915], ["O", 0.4049, 0.3148, 0.3442], ["Sr", 0.0374, 0.4302, 0.1037], ["Sr", 0.9295, 0.4267, 0.6725], ["O", 0.7308, 0.8069, 0.3538], ["La", 0.8001, 0.0275, 0.8119], ["La", 0.322, 0.9533, 0.1379], ["O", 0.3195, 0.7216, 0.5407], ["La", 0.7327, 0.7999, 0.0069], ["O", 0.9383, 0.0586, 0.1603], ["La", 0.5299, 0.1709, 0.2955], ["Sr", 0.4219, 0.6312, 0.3966], ["O", 0.1505, 0.333, 0.2345], ["La", 0.6565, 0.4463, 0.1381], ["O", 0.5146, 0.2514, 0.92], ["O", 0.2595, 0.3043, 0.5398], ["O", 0.0215, 0.2429, 0.0365], ["La", 0.3176, 0.4137, 0.2067], ["O", 0.2049, 0.9816, 0.5077], ["Sr", 0.543, 0.8856, 0.3416], ["La", 0.0547, 0.1618, 0.8719], ["La", 0.3663, 0.9083, 0.5593], ["O", 0.4353, 0.0563, 0.4508], ["La", 0.5673, 0.0752, 0.0163], ["O", 0.5493, 0.8141, 0.9934], ["O", 0.5101, 0.5414, 0.5578], ["O", 0.7092, 0.5145, 0.2995], ["Sr", 0.0878, 0.4353, 0.4], ["O", 0.0305, 0.4745, 0.8846], ["La", 0.8332, 0.6582, 0.2576], ["La", 0.1529, 0.6222, 0.9235], ["La", 0.4523, 0.358, 0.5407], ["Sr", 0.7403, 0.3874, 0.4461], ["O", 0.6611, 0.0413, 0.3775], ["La", 0.6666, 0.5724, 0.6953], ["O", 0.892, 0.9878, 0.4127], ["O", 0.9515, 0.8049, 0.5837], ["La", 0.4026, 0.1436, 0.8054], ["La", 0.607, 0.0933, 0.5598], ["La", 0.014, 0.8991, 0.0594], ["La", 0.1103, 0.1513, 0.1806], ["O", 0.0225, 0.2419, 0.6908], ["O", 0.3404, 0.6052, 0.8922], ["O", 0.8287, 0.2086, 0.8745], ["O", 0.136, 0.8915, 0.2116], ["O", 0.7443, 0.6205, 0.0829], ["O", 0.2275, 0.2109, 0.8195], ["O", 0.2646, 0.5419, 0.3332], ["O", 0.5311, 0.6749, 0.7659], ["O", 0.0021, 0.569, 0.2507], ["O", 0.2068, 0.5486, 0.0953], ["La", 0.1684, 0.682, 0.2346], ["La", 0.3749, 0.6176, 0.6993], ["O", 0.3877, 0.7669, 0.2375], ["O", 0.0996, 0.5105, 0.5964], ["La", 0.7831, 0.8806, 0.5223], ["O", 0.3899, 0.0151, 0.9608], ["O", 0.8615, 0.8253, 0.1578], ["O", 0.0809, 0.1338, 0.3815], ["O", 0.3658, 0.9529, 0.7381], ["Sr", 0.5502, 0.8688, 0.7887], ["Sr", 0.4587, 0.4427, 0.9064], ["O", 0.1508, 0.7512, 0.7654], ["O", 0.925, 0.3364, 0.4807], ["O", 0.5145, 0.2288, 0.6704], ["O", 0.7589, 0.838, 0.8146], ["O", 0.5765, 0.8936, 0.5681], ["O", 0.6012, 0.2566, 0.4533], ["O", 0.9954, 0.9625, 0.855], ["O", 0.7286, 0.3979, 0.6457], ["O", 0.5138, 0.0046, 0.1855], ["O", 0.2963, 0.1136, 0.2325], ["La", 0.2258, 0.9161, 0.8668], ["La", 0.7893, 0.9801, 0.2499], ["O", 0.3674, 0.428, 0.7215], ["O", 0.2391, 0.7952, 0.0108], ["O", 0.7962, 0.0616, 0.6193], ["La", 0.852, 0.5349, 0.9332], ["O", 0.9635, 0.7121, 0.9572], ["La", 0.1226, 0.6951, 0.5692], ["La", 0.9428, 0.7765, 0.774], ["La", 0.0697, 0.9275, 0.3886], ["La", 0.4178, 0.6916, 0.051], ["O", 0.6537, 0.2311, 0.1509], ["O", 0.8328, 0.3986, 0.0705], ["O", 0.7479, 0.0032, 0.0202], ["O", 0.613, 0.0646, 0.8102], ["La", 0.2679, 0.1571, 0.4198], ["O", 0.4719, 0.5061, 0.1023], ["O", 0.1528, 0.0315, 0.0131], ["La", 0.8328, 0.206, 0.0647], ["La", 0.9529, 0.1616, 0.5273], ["O", 0.8491, 0.6022, 0.7483]]}, "structure_after_r2scan": {"lattice_angstrom": [[12.368, -0.38, -0.079], [-0.38, 12.071, 0.014], [-0.079, 0.014, 12.241]], "sites_fractional": [["O", 0.6745, 0.473, 0.8608], ["O", 0.0721, 0.71, 0.3981], ["La", 0.2013, 0.3385, 0.7021], ["La", 0.6707, 0.2904, 0.7913], ["O", 0.4132, 0.3227, 0.3433], ["Sr", 0.0409, 0.4362, 0.1031], ["Sr", 0.9404, 0.4255, 0.6893], ["O", 0.7218, 0.8081, 0.3498], ["La", 0.7894, 0.0284, 0.811], ["La", 0.3115, 0.9595, 0.1395], ["O", 0.3142, 0.711, 0.5475], ["La", 0.723, 0.7988, 0.0001], ["O", 0.9309, 0.0665, 0.1621], ["La", 0.5299, 0.1761, 0.2932], ["Sr", 0.4187, 0.632, 0.4024], ["O", 0.1442, 0.338, 0.2398], ["La", 0.6601, 0.444, 0.1399], ["O", 0.5253, 0.26, 0.9177], ["O", 0.2582, 0.3017, 0.5346], ["O", 0.0232, 0.2471, 0.0387], ["La", 0.3165, 0.4164, 0.2083], ["O", 0.2078, 0.9601, 0.5003], ["Sr", 0.5354, 0.8873, 0.3368], ["La", 0.053, 0.1573, 0.8789], ["La", 0.3671, 0.9018, 0.5619], ["O", 0.4351, 0.0526, 0.4487], ["La", 0.5661, 0.0719, 0.0169], ["O", 0.5436, 0.8163, 0.9938], ["O", 0.5089, 0.5414, 0.5572], ["O", 0.7295, 0.5075, 0.2977], ["Sr", 0.1217, 0.4096, 0.4261], ["O", 0.0251, 0.4824, 0.8971], ["La", 0.84, 0.6656, 0.2501], ["La", 0.1511, 0.6335, 0.9215], ["La", 0.4628, 0.3543, 0.5365], ["Sr", 0.7573, 0.3869, 0.4484], ["O", 0.6575, 0.0456, 0.3739], ["La", 0.6795, 0.5791, 0.6966], ["O", 0.8862, 0.9883, 0.4105], ["O", 0.9507, 0.8175, 0.5712], ["La", 0.4123, 0.1482, 0.8032], ["La", 0.6082, 0.0924, 0.5549], ["La", 0.011, 0.8893, 0.0629], ["La", 0.1035, 0.1523, 0.1867], ["O", 0.0263, 0.2394, 0.6972], ["O", 0.3313, 0.6042, 0.8848], ["O", 0.827, 0.2122, 0.8716], ["O", 0.127, 0.8884, 0.2221], ["O", 0.739, 0.6222, 0.0838], ["O", 0.2263, 0.1691, 0.8052], ["O", 0.2636, 0.5371, 0.3384], ["O", 0.5354, 0.6548, 0.7749], ["O", 0.9997, 0.6207, 0.172], ["O", 0.2241, 0.5581, 0.0977], ["La", 0.1709, 0.685, 0.2381], ["La", 0.3798, 0.599, 0.6968], ["O", 0.3788, 0.7654, 0.2386], ["O", 0.1222, 0.5043, 0.6195], ["La", 0.7755, 0.8778, 0.518], ["O", 0.3828, 0.0204, 0.9641], ["O", 0.8483, 0.8331, 0.151], ["O", 0.084, 0.1261, 0.3926], ["O", 0.3696, 0.9515, 0.739], ["Sr", 0.5436, 0.8585, 0.7872], ["Sr", 0.4769, 0.4565, 0.906], ["O", 0.1396, 0.7653, 0.7655], ["O", 0.9364, 0.3349, 0.488], ["O", 0.523, 0.2247, 0.6655], ["O", 0.7495, 0.8325, 0.8042], ["O", 0.5685, 0.8876, 0.5649], ["O", 0.6066, 0.2602, 0.4516], ["O", 0.9782, 0.9723, 0.8593], ["O", 0.735, 0.4059, 0.6444], ["O", 0.5015, 0.0083, 0.1851], ["O", 0.2901, 0.1216, 0.2353], ["La", 0.2272, 0.9319, 0.8651], ["La", 0.7836, 0.9836, 0.2477], ["O", 0.3804, 0.4062, 0.7285], ["O", 0.2321, 0.8028, 0.0118], ["O", 0.7921, 0.0609, 0.6165], ["La", 0.8573, 0.5487, 0.9406], ["O", 0.9577, 0.7294, 0.9462], ["La", 0.1213, 0.6902, 0.575], ["La", 0.9417, 0.7924, 0.7664], ["La", 0.0553, 0.9117, 0.4003], ["La", 0.4065, 0.6876, 0.0557], ["O", 0.6555, 0.2266, 0.1499], ["O", 0.8327, 0.4022, 0.0732], ["O", 0.7394, 0.0048, 0.0156], ["O", 0.6065, 0.0606, 0.8116], ["La", 0.2696, 0.1433, 0.4223], ["O", 0.4742, 0.5086, 0.103], ["O", 0.1474, 0.0346, 0.0208], ["La", 0.8337, 0.2098, 0.0615], ["La", 0.9539, 0.1576, 0.5307], ["O", 0.863, 0.6069, 0.7453]]}, "run_times": ["r²SCAN and HSE06 on the channel's crystal in our DFT code (4 atoms): 11 s on 16 vCPUs (Intel Xeon).", "melt, quench and vibrations of the glass with PET-MAD, 6 runs (96 atoms): 636 to 1,810 s each on 4 vCPUs (AMD EPYC, Intel Xeon).", "r²SCAN relaxation of the glass in our DFT code, 6 runs (96 atoms): 175 to 1,143 s each on 16 vCPUs (Intel Xeon).", "levels of the glass in our DFT code, once with HSE06 and twice with dielectric-dependent PBE0, 6 runs (96 atoms): 514 to 843 s each on 16 vCPUs (Intel Xeon).", "melt and quench of the insulator on the channel with PET-MAD, 10 runs (273 atoms): 1,053 to 2,240 s each on 16 vCPUs (AMD EPYC).", "r²SCAN relaxation of the stack in our DFT code, 10 runs (363 atoms): 537 to 1,832 s each on 16 vCPUs (AMD EPYC, Intel Xeon)."]}